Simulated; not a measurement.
{"step": "Al(N(CH3)2)3Br* → Al(N(CH3)2)3* + Br*", "face": "Al₃Ta(110)", "about": "Part of a network of reactions for the thermal atomic layer deposition of Al3Ta on itself. The slab was cut from the crystal at rev-vdW-DF2's lattice (a = 3.846, c = 8.550 Å), and is 8.1 Å thick, with its lowest 57% of atoms held and Al outermost. In rev-vdW-DF2 it had the lowest surface energy of 23 endings of 9 low-index faces that aren't polar, each in its smallest cell, at chemical potentials midway between those of the film's equilibria with its two neighbouring solids. In rev-vdW-DF2's tests of this slab with Cl, CO and an adatom, a finer k-mesh than the energies' moved an energy of adsorption by up to 0.01 eV (0.7%), a wider cell (where the site was the same) by 0.01 eV (0.6%), and more held layers by 0.04 eV (2.3%), where the percentages are of those energies' mean size.", "method": "Plane-wave PAW DFT in our DFT code. rev-vdW-DF2 made the structures and vibrations, from starts that learned potentials proposed, and r²SCAN+rVV10, optB88-vdW and RPBE are single points on those structures. optB88-vdW is close kin to rev-vdW-DF2, so their agreement shows little, and RPBE has no dispersion, so it binds large fragments too weakly. A star marks what is adsorbed. Each fragment is alone in its cell on a clean face, where a film that grows is crowded and rough. Energies are electronic, with no zero-point energy unless they say so. The slab is Al88Ta24, with its lowest 64 atoms held, in a cell of 1.86 nm² by 27.5 Å, with a dipole correction. Its k-mesh is 2×2 shifted for structures and 3×3 shifted for energies, which are extrapolated from a Gaussian smearing of 0.2 eV. Each energy had a search for lower electronic states. rev-vdW-DF2's also tested for a magnet, and the other methods have spin only where it found one. Wavenumbers are with the slab held still, so by the reduced mass the stretch of a bond to one of its atoms is too low, by up to about half where that atom is much the lighter. Reactants and products are each at their lowest found, and apart, from runs that aren't among those timed here. For a metal complex that any cycle doses, a whole silane, H2, O2, O3 and N2O, that is only among the forms in which it lands from the gas. Atoms count as bonded within 1.22 times the sum of their covalent radii plus 0.1 Å, and hollows of different stacking aren't told apart.", "search": "The learned potential PET-MAD began 18 scans and 40 guesses with the bonds half made, and refined the lowest, which it also tried at 24 other places. Another learned potential climbed from 32 copies of the lowest tops. DFT tried 4 of the lowest paths, and a lower one may exist. Moves between sites and conformers are taken to be faster than the step. One calculator jumped between all these structures, which is the likely cause of any warning on its trajectory's energy.", "known_errors": ["Against 15 barriers of small molecules on Ru, Rh, Ir and NiAl, derived from measurements (three are those of functionals that match molecular beams, one of them RPBE), the mean absolute error was 0.41 eV (46% of the mean size) in rev-vdW-DF2, 0.50 (55%) in r²SCAN+rVV10, 0.35 (39%) in optB88-vdW and 0.16 (18%) in RPBE. On average rev-vdW-DF2 put the 7 from the gas 0.56 eV (77%) too low, the 5 splittings on the surface 0.29 eV (31%) too low and the 3 recombinations 0.28 eV (22%) too high. In rev-vdW-DF2, 29 differences between them of over 0.2 eV (0.87 on average) were 58% off, and 86% had the right sign. So rev-vdW-DF2 missed our pass mark (0.2 eV and 25%, with differences under 50% off and 85% right in sign). RPBE met it. Trends between faces are barely tested. No measured case had a halogen, a precursor or a large ligand, or was on Mo or a silicide.", "In all 26 whole reactions that were checked against tabulated enthalpies (of metal halides, carbonyls and RuO₄), all four methods put the way from the gaseous precursor to the film too far uphill, by a mean 1.6 to 1.9 eV a molecule (47% to 57% of the mean size). Their spread doesn't show this error, and how it's shared among the steps is unknown.", "A random 162 steps were searched again on PET-MAD alone, about three times as hard and from another seed. In rev-vdW-DF2 its top was over 0.1 eV lower (about 14% of a typical barrier) in 24, and that much higher in 11. Only 10 of the lower ones were converged saddles that lead to the products, and those were at most 0.5 eV lower.", "As a test of the program alone, VASP made r²SCAN+rVV10 single points on the same structures for 1099 steps of smaller fragments without spin. Its barriers differed from our DFT code's by a mean 0.004 eV (0.6% of their mean size), and by at most 0.03."], "outcome": "The top is a saddle that was converged on DFT's forces, with a negative curvature along its mode. DFT relaxations from its two sides gave the structures before and after it. Those could stop at 0.05 eV/Å, so either may be a shelf and no true minimum.", "top_above_the_reactants_eV": {"rev-vdW-DF2": 0.67, "r²SCAN+rVV10": 0.72, "optB88-vdW": 0.67, "RPBE": 0.43, "range": "0.29 eV, 47% of their mean size (0.05 eV without RPBE)"}, "reaction_energy_eV": {"rev-vdW-DF2": -0.42, "r²SCAN+rVV10": -0.43, "optB88-vdW": -0.36, "RPBE": -0.67, "range": "0.31 eV, 66% of their mean size (0.07 eV without RPBE)", "signs": "agree"}, "rates": {"about": "By transition-state theory, at kT/h over the highest in free energy of the top and the two sides, with no tunnelling, diffusion or count of equivalent paths. Where two fragments meet, a constant is per site, and is to be multiplied by both coverages. The adsorbate's atoms vibrate harmonically on a rigid slab, with imaginary modes and those under 50 cm⁻¹ raised to that, which understates the entropy of what is loosely bound.", "°C": [200, 300, 400], "forward": {"rev-vdW-DF2_zero_point_change_to_the_top_eV": -0.04, "rev-vdW-DF2_prefactor_over_the_top_at_300_°C_per_s": "2.8e+13", "log10_rate_constant_per_s": {"rev-vdW-DF2": [6.7, 7.9, 8.8], "r²SCAN+rVV10": [6.2, 7.5, 8.4], "optB88-vdW": [6.7, 7.9, 8.8], "RPBE": [9.3, 10.1, 10.6], "range": [3.1, 2.6, 2.2], "range_without_RPBE": [0.5, 0.4, 0.4]}}, "backward": {"rev-vdW-DF2_zero_point_change_to_the_top_eV": 0.02, "rev-vdW-DF2_prefactor_over_the_top_at_300_°C_per_s": "2.9e+12", "log10_rate_constant_per_s": {"rev-vdW-DF2": [0.6, 2.7, 4.1], "r²SCAN+rVV10": [0.0, 2.2, 3.7], "optB88-vdW": [1.2, 3.2, 4.6], "RPBE": [0.6, 2.7, 4.1], "range": [1.2, 1.0, 0.9], "range_without_RPBE": [1.2, 1.0, 0.9]}}}, "in_rev-vdW-DF2": {"apart": {"Al(N(CH3)2)3Br*": "Al to 1 Al; N to 1 Al (×3)", "Al(N(CH3)2)3*": "Al to 3 Al and 1 Ta; N to 1 Al (×2)", "Br*": "Br to 2 Al"}, "along_the_path": {"before": {"eV_against_the_top_on_the_structures_mesh": -0.49, "parting_Al1–Br2_Å": 2.36, "bonded": "N to 1 Al (×2)"}, "top": {"eV_against_the_top_on_the_structures_mesh": 0.0, "parting_Al1–Br2_Å": 3.03, "bonded": "Al to 2 Al; Br to 1 Al; N to 1 Al (×2)"}, "after": {"eV_against_the_top_on_the_structures_mesh": -0.83, "parting_Al1–Br2_Å": 6.12, "bonded": "Al to 2 Al and 1 Ta; Br to 2 Al; N to 1 Al (×2)"}}, "at_the_top": {"bonds_to_the_slab_Å": {"Al1–Al(s)": [3.03, 3.1], "Br2–Al(s)": [2.45], "N7–Al(s)": [2.08], "N16–Al(s)": [2.02]}, "own_bonds_Å": {"Al1–N7": 1.93, "C3–N7": 1.49, "N7–C8": 1.48, "Al1–N16": 1.95, "C12–N16": 1.49, "N16–C17": 1.48, "Al1–N25": 1.82, "C21–N25": 1.45, "N25–C26": 1.46}, "bader_charge_e": -1.22, "bader_charges_e": {"Al1": 2.19, "Br2": -0.79, "C3": 0.28, "N7": -1.51, "C8": 0.27, "C12": 0.28, "N16": -1.51, "C17": 0.27, "C21": 0.35, "N25": -1.38, "C26": 0.35}, "work_function_eV": {"clean": 4.01, "with_it": 3.7}, "largest_move_of_a_slab_atom_Å": 0.19, "wavenumbers_cm-1": "54i 28 61 62 66 85 103 117 136 144 156 163 187 195 203 209 219 228 238 251 263 279 287 323 352 360 376 400 445 482 529 561 616 873 879 965 1001 1006 1052 1061 1066 1075 1077 1084 1120 1129 1132 1141 1193 1196 1246 1370 1381 1392 1397 1403 1404 1411 1418 1419 1424 1430 1434 1438 1449 1452 1455 1456 1468 2829 2842 2847 2855 2877 2886 2902 2912 2938 2956 2961 2966 2989 2997 3006 3027 3029 3048", "structure_Å": "Al1 0.00 0.00 2.61; Br2 0.74 2.94 2.57; C3 -2.76 -1.04 2.78; H4 -3.80 -0.84 2.49; H5 -2.70 -1.11 3.87; H6 -2.49 -2.00 2.33; N7 -1.90 0.05 2.24; C8 -2.48 1.34 2.68; H9 -1.94 2.19 2.25; H10 -2.47 1.43 3.78; H11 -3.55 1.40 2.36; C12 0.08 -2.89 2.89; H13 0.06 -2.68 3.97; H14 -0.93 -3.08 2.53; H15 0.66 -3.81 2.71; N16 0.71 -1.76 2.15; C17 2.14 -1.76 2.54; H18 2.63 -2.71 2.25; H19 2.24 -1.67 3.64; H20 2.69 -0.94 2.05; C21 -0.53 0.44 5.41; H22 -0.20 -0.04 6.36; H23 -1.51 0.01 5.17; H24 -0.67 1.52 5.63; N25 0.45 0.19 4.37; C26 1.76 0.65 4.80; H27 2.12 0.06 5.66; H28 2.50 0.59 3.99; H29 1.73 1.72 5.12; Al(s) 0.42 -1.85 0.16; Al(s) -1.81 -0.11 0.17; Al(s) 0.83 3.16 0.13"}}, "notes": ["Whatever has over nine atoms other than H is in a wider cell than the rest. Each energy is taken against its own cell's clean slab."], "run_times": ["a search for a fragment's poses with the learned potential PET-MAD (141 atoms): 1,395 s on 16 vCPUs (Intel Xeon).", "a search for a step's saddles with the learned potential PET-MAD (141 atoms): 1,778 s on 16 vCPUs (Intel Xeon).", "rev-vdW-DF2 search for a saddle and its ends in our DFT code, with the learned potential PET-MAD choosing the steps, 2 runs (141 atoms): 788 to 3,091 s each on 16 vCPUs (AMD EPYC, Intel Xeon).", "rev-vdW-DF2 relaxation of a slab in our DFT code (112 atoms): 74 s on 16 vCPUs (AMD EPYC).", "rev-vdW-DF2 single point on a slab in our DFT code, with a search for lower electronic states, 2 runs (112 atoms): 42 to 577 s each on 16 vCPUs (AMD EPYC).", "r²SCAN+rVV10 single point on a slab in our DFT code, with a search for lower electronic states, 2 runs (112 to 141 atoms): 257 to 333 s each on 16 vCPUs (AMD EPYC).", "optB88-vdW single point on a slab in our DFT code, with a search for lower electronic states, 2 runs (112 to 141 atoms): 103 to 556 s each on 16 vCPUs (AMD EPYC, Intel Xeon).", "RPBE single point on a slab in our DFT code, with a search for lower electronic states, 2 runs (112 to 141 atoms): 89 to 164 s each on 16 vCPUs (Intel Xeon).", "searches for saddles and their ends with a learned potential, and not DFT (141 atoms): 26 s on one shared H100.", "a run of our DFT code that needed more memory (141 atoms): 857 s on 16 vCPUs (Intel Xeon).", "rev-vdW-DF2 single point on a slab in our DFT code, with a search for lower electronic states (141 atoms): 216 s on 32 vCPUs (Intel Xeon).", "rev-vdW-DF2 force constants of an adsorbate by finite differences in our DFT code, 5 runs (141 atoms): 1,032 to 3,282 s each on 16 vCPUs (AMD EPYC, Intel Xeon)."]}